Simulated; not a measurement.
{"formula": "AlSbO4", "space_group": "I4_1md", "property": "orbital make-up of the electronic states", "method": {"name": "r²SCAN, with Löwdin's projections of the states", "program": "our DFT code", "known_error": "In our tests on 61 crystals, our DFT code and VASP agreed within 0.05 eV on a centre and 1 point on a share nine times in ten, but another choice of orbitals often changes a share by 10 to 60% of itself, and typically moves a centre by 0.1 eV, or by 0.3 for an early metal's d and 0.7 for a metal's p."}, "notes": ["Our DFT code projects the states on free atoms' orbitals, made orthogonal by Löwdin's method, and our own script averages over energy, so counts and shares are approximate.", "A shell's centre is the mean energy of the middle 80% of its filled states, over all its element's atoms, and its marks are the means around their 10% and 90% points. Its count includes its share of the bonds, so a formally empty shell has one too.", "What a shell has below the lowest energy that is counted, as in the 2s bands of N, O and F, is left out, so its count can be short.", "Energies are from the valence-band top, and states are counted down to −12 eV, or −17 for Sb 5s. A shell may have gaps between its marks, so its centre is a mean and needn't be a level. Weight in a distant band can pull a mark far out, and the centre too.", "The shares of the highest filled and the lowest empty state are means over any states that are degenerate with them. Those within 0.3 eV can differ, since a flatter band nearby can outweigh that state.", "The rest of the states lies in shells that aren't named, such as most elements' outer s, or in no orbital, as between the atoms.", "These states are calculated without spin–orbit coupling, which would split Sb 5p.", "The remaining notes are on the crystal's structure and ground state.", "The gap in r²SCAN is typically 20 to 30% too narrow, by our tests."], "values": {"filled_shells": {"Al 3p": {"electrons_per_atom": 0.7, "centre_eV": -4.31, "lower_mark_eV": -6.3, "upper_mark_eV": -2.5}, "Sb 5s": {"electrons_per_atom": 0.7, "centre_eV": -8.79, "lower_mark_eV": -10.0, "upper_mark_eV": -6.0}, "Sb 5p": {"electrons_per_atom": 1.1, "centre_eV": -5.41, "lower_mark_eV": -7.4, "upper_mark_eV": -3.3}, "O 2p": {"electrons_per_atom": 5.1, "centre_eV": -3.2, "lower_mark_eV": -6.7, "upper_mark_eV": -1.1}}, "shares_within_0.3_eV_of_the_valence_band_top_percent": {"O 2p": 99, "the rest": 1}, "shares_within_0.3_eV_of_the_conduction_band_bottom_percent": {"Sb 5s": 43, "O 2p": 21, "Sb 5p": 3, "Al 3p": 1, "the rest": 31}, "shares_of_the_highest_filled_state_percent": {"O 2p": 99, "the rest": 1}, "shares_of_the_lowest_empty_state_percent": {"Sb 5s": 44, "O 2p": 18, "Sb 5p": 3, "Al 3p": 1, "the rest": 34}}, "structure": {"cell": {"a": 6.418, "c": 5.952}, "sites": [["Al", "4a", 0, 0, 0], ["Sb", "4a", 0, 0, 0.4858], ["O", "8b", 0, 0.1903, 0.75], ["O", "8b", 0, 0.1986, 0.2375]], "relaxed_in": "r²SCAN", "starting_structure": "a calculated one from the Open Quantum Materials Database"}, "ground_state": {"method": "r²SCAN", "program": "our DFT code", "energy_above_hull_meV_per_atom": 0, "magnetic_order": "none"}, "run_times": {"this_property": ["Our DFT code, r²SCAN single point with density of states (12 atoms, 6×6×6 k-mesh, 13×13×13 k-mesh for the density of states): 14 s on 16 vCPUs (AMD EPYC)."]}}